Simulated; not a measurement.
{"formula": "PdAu5Zn6", "space_group": "Cmmm", "property": "Mössbauer parameters", "of": {"nucleus": "197Au"}, "method": {"name": "r²SCAN", "program": "dft", "known_error": "Those of linear gold(I) were 11 to 38% too small, and those of square-planar gold(III) up to 1.9 mm/s off, most of all where the measured one is near zero."}, "notes": ["Spin–orbit coupling is left out, which can move the gradients at and beside Au. In our tests it moved some heavy elements' by next to nothing, and Bi's in Bi₂Se₃ by over half."], "caution": "Some of these results are doubtful; see the notes after them.", "values": {"sites": {"Au1": {"isomer_shift_mm_per_s": null, "quadrupole_splitting_mm_per_s": -0.89, "Vzz_1e21_V_per_m2": -8.37, "asymmetry": 0.01, "Vzz_axis": "along c"}, "Au2": {"isomer_shift_mm_per_s": null, "quadrupole_splitting_mm_per_s": -0.22, "Vzz_1e21_V_per_m2": -2.01, "asymmetry": 0.32, "Vzz_axis": "along a"}, "Au3": {"isomer_shift_mm_per_s": null, "quadrupole_splitting_mm_per_s": null}}}, "structure": {"cell": {"a": 4.442, "b": 13.359, "c": 6.201}, "sites": [["Pd", "2a", 0, 0, 0], ["Au", "2d", 0, 0, 0.5], ["Au", "4i", 0, 0.3362, 0], ["Au", "4j", 0, 0.3294, 0.5], ["Zn", "4l", 0, 0.5, 0.2479], ["Zn", "8n", 0, 0.163, 0.244]], "relaxed_in": "r²SCAN", "starting_structure": "a calculated one from the Alexandria database"}, "ground_state": {"method": "r²SCAN", "program": "dft", "energy_above_hull_meV_per_atom": 7, "magnetic_order": "none"}, "notes_on_the_results": {"notes": ["The parameters are for atoms at rest. Velocities are for the γ ray of 77.3 keV. The splitting has the sign of eQVzz, for the ground level's tabulated quadrupole moment Q of +547 mb (Stone, IAEA, INDC(NDS)-0833, 2021). A site's number counts its element's sites in the structure's order.", "At Au1 the isomer shift comes out as +2.15 mm/s.", "At Au1, a coarser mesh of k-points changes the quadrupole splitting by 0.05 mm/s.", "At Au2 the isomer shift comes out as +2.20 mm/s.", "At Au2, a coarser mesh of k-points changes the quadrupole splitting by 0.05 mm/s.", "At Au3 the isomer shift comes out as +1.98 mm/s.", "At Au3 the calculation gives a quadrupole splitting of +0.05 mm/s, from Vzz = +0.48 along b and η = 0.67 (a coarser mesh of k-points changes it by 0.06 mm/s), with Vzz in 10²¹ V/m². The mesh changes the quadrupole splitting by more than its size, so it isn't given as a value.", "By Löwdin's projections in the DFT code, Au1's d orbitals hold 9.78 electrons, and dxy + dx²−y² − (dxz + dyz)/2 − dz² is 0.00, with z along the axis of Vzz; Au2's d orbitals hold 9.79 electrons, and dxy + dx²−y² − (dxz + dyz)/2 − dz² is 0.00, with z along the axis of Vzz; Au3's d orbitals hold 9.79 electrons, and dxy + dx²−y² − (dxz + dyz)/2 − dz² is 0.00, with z along the axis of Vzz. These counts move charge from anions to cations, so they compare only between sites with like neighbours, and to about 0.03 electron. A positive imbalance makes Vzz more positive, but uneven p orbitals, which aren't counted, often outweigh it.", "The isomer shift is against a source in Pt, from the density at the nucleus by a straight line that is fitted to the measured shifts of 12 sites. It misses those by nearly a fifth of their range, so the shift isn't given as a value."]}, "run_times": {"this_property": ["r²SCAN single point with electric field gradients (12 atoms, 1,050 k-points): 59 s on 4 vCPUs (Intel Xeon).", "r²SCAN single point with electric field gradients on a coarser k-mesh as a check (12 atoms, 480 k-points): 28 s on 4 vCPUs (Intel Xeon).", "r²SCAN single point (12 atoms, 480 k-points): 1.7 min on 4 vCPUs (Intel Xeon).", "Together these used 13 vCPU-minutes."]}}